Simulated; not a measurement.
{"formula": "Nb5VRu6", "space_group": "Immm", "property": "Mössbauer parameters", "of": {"nucleus": "99Ru"}, "method": {"name": "r²SCAN", "program": "dft", "known_error": "In our tests its isomer shifts missed 11 measured ones by 0.06 mm/s on average, of a range of 1.9."}, "notes": ["The parameters are for atoms at rest. Velocities are for the γ ray of 89.4 keV. The coupling is eQVzz, for the excited level's tabulated quadrupole moment Q of +231 mb (Stone, IAEA, INDC(NDS)-0833, 2021). A site's number counts its element's sites in the structure's order.", "The isomer shift is against Ru metal, from the density at the nucleus by a straight line that is fitted to the measured shifts of 11 sites. Four of those are complex ions, which we calculated in salts of our own choice. We haven't compared this nucleus's calculated couplings with measured ones."], "values": {"sites": {"Ru1": {"isomer_shift_mm_per_s": 0.07, "quadrupole_coupling_mm_per_s": -0.44, "Vzz_1e21_V_per_m2": -5.71, "asymmetry": 0.23, "Vzz_axis": "along b (towards a neighbouring Ru)"}, "Ru2": {"isomer_shift_mm_per_s": 0.04, "quadrupole_coupling_mm_per_s": 0.35, "Vzz_1e21_V_per_m2": 4.55, "asymmetry": 0.68, "Vzz_axis": "at 22° to its shortest bond (to V)"}}, "mean_isomer_shift_mm_per_s": 0.05}, "structure": {"cell": {"a": 4.291, "b": 6.862, "c": 12.504}, "sites": [["Nb", "2a", 0, 0, 0], ["Nb", "4i", 0, 0, 0.3177], ["Nb", "4j", 0.5, 0, 0.141], ["V", "2d", 0.5, 0, 0.5], ["Ru", "4h", 0, 0.2076, 0.5], ["Ru", "8l", 0, 0.2774, 0.165]], "relaxed_in": "r²SCAN", "starting_structure": "a calculated one from the Alexandria database"}, "ground_state": {"method": "r²SCAN", "program": "dft", "energy_above_hull_meV_per_atom": 2, "magnetic_order": "none"}, "notes_on_the_results": {"notes": ["By Löwdin's projections, Ru1's d orbitals hold 7.30 electrons, and dxy + dx²−y² − (dxz + dyz)/2 − dz² is −0.04, with z along the axis of Vzz; Ru2's d orbitals hold 7.32 electrons, and dxy + dx²−y² − (dxz + dyz)/2 − dz² is +0.04, with z along the axis of Vzz. These counts move charge from anions to cations, so they compare only between sites with like neighbours, and to about 0.03 electron. A positive imbalance makes Vzz more positive, but uneven p orbitals, which aren't counted, often outweigh it."]}, "run_times": {"this_property": ["r²SCAN single point with electric field gradients (12 atoms, 1,080 k-points): 19 s on 16 vCPUs (AMD EPYC).", "r²SCAN single point with electric field gradients (12 atoms, 480 k-points): 34 s on 4 vCPUs (AMD EPYC).", "r²SCAN single point (12 atoms, 480 k-points): 51 s on 4 vCPUs (AMD EPYC).", "Together these used 11 vCPU-minutes."]}}